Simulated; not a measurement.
{"formula": "FeCu3Zn4", "space_group": "P4/mmm", "property": "relaxed structure and formation energy", "method": {"name": "r²SCAN", "program": "dft", "known_error": "On magnetic metals in our tests, it missed measured formation enthalpies by 0.08 eV per atom and volumes by 2% on average. Its competing phases and elements may have used any of our builds. Put on one zero, their energies agreed within 0.13 meV per atom in nine of ten, but about one magnetic run in fifty ended in another state."}, "notes": ["A learned potential took the relaxation's first steps, and DFT finished it. No distortion of lower symmetry was looked for, except any that an order of spins or orbitals brings, so the crystal may be unstable against one.", "The hull is built from a list of measured and predicted phases of these elements, in the same method. Most of those were relaxed by a learned potential and then loosely by DFT, which in a few left the potential's cell as it was.", "In our tests the cohesive energies of 22 transition metals missed by 0.4 eV per atom on average, and a compound carries its elements' errors in proportion.", "The states at the Fermi level are averaged over about 0.1 eV.", "A label such as Cu1 counts that element's sites, in the structure's order.", "The formation energy is relative to ferromagnetic bcc Fe, fcc Cu and hcp Zn.", "Our list of phases has no other structure of this formula, so none was compared.", "r²SCAN puts the magnetic metals Cr, Fe and Co too low in energy beside many of their compounds, so one that has been made can seem unstable, most of all where that element is among its competing phases. In our tests, the formation energies of CoSb, Co₂P, Zr₂Co, HfCo₂, FeGe, FeSi and Cr₃Si lay about 0.1 to 0.2 eV per atom above measured ones, but those of Pt's alloys with Cr or Fe (CrPt₃, FePt, FePt₃ and Fe₃Pt) lay about as far below.", "r²SCAN can give a metal moments that are too large, or that the real one lacks, and can choose the wrong order."], "caution": "Some of these results are doubtful; see the notes after them.", "values": {"formation_energy_eV_per_atom": -0.074, "energy_above_hull_meV_per_atom": 31, "cohesive_energy_eV_per_atom": 2.85, "band_gap_eV": 0.0, "states_at_fermi_level_per_eV_per_atom": 0.32, "unenhanced_sommerfeld_coefficient_mJ_per_K2_per_mol_of_atoms": 0.75, "density_g_per_cm3": 8.44, "volume_Å3_per_atom": 12.49, "magnetic_order": "antiferromagnetic", "kind_of_order_is_decided_in_this_method": false, "net_moment_μB_per_formula_unit": 0.0, "dimensions_of_bonding": 3, "is_polar": false, "nearest_neighbours_Å": {"Cu–Zn": 2.57, "Fe–Zn": 2.63}, "neighbours": {"Fe": "8 Zn at 2.63 Å and 4 Fe at 2.64 Å [cuboctahedron]", "Cu1": "8 Zn at 2.58 Å and 4 Cu at 2.64 Å [cuboctahedron]", "Cu2": "8 Zn (4 at 2.57 and 4 at 2.58 Å) and 4 Cu at 2.64 Å [cuboctahedron]", "Zn1": "4 Cu at 2.58 Å, 4 Fe at 2.63 Å and 4 Zn at 2.64 Å [cuboctahedron]", "Zn2": "8 Cu (4 at 2.57 and 4 at 2.58 Å) and 4 Zn at 2.64 Å [cuboctahedron]"}, "shortest_distances_of_other_pairs_Å": {"Fe–Cu": 3.63}, "lowest_mixture_of_other_formulas": [{"formula": "Cu5Zn8", "space_group": "I-43m", "share_of_atoms": 0.77, "formation_energy_eV_per_atom": -0.126, "structure_is_from": "the Materials Project"}, {"formula": "Fe", "share_of_atoms": 0.125}, {"formula": "Cu3Zn", "space_group": "Pm-3m", "share_of_atoms": 0.105, "formation_energy_eV_per_atom": -0.076, "structure_is_by_analogy": true}], "energy_above_that_mixture_meV_per_atom": 31}, "structure": {"cell": {"a": 2.638, "c": 14.35}, "sites": [["Fe", "1a", 0, 0, 0], ["Cu", "1b", 0, 0, 0.5], ["Cu", "2g", 0, 0, 0.2529], ["Zn", "2h", 0.5, 0.5, 0.1287], ["Zn", "2h", 0.5, 0.5, 0.3763]], "relaxed_in": "r²SCAN", "before_relaxation": {"source": "a calculated one from the Alexandria database", "space_group": "P4/mmm", "cell": {"a": 2.653, "c": 14.711}, "sites": [["Fe", "1a", 0, 0, 0], ["Cu", "1b", 0, 0, 0.5], ["Cu", "2g", 0, 0, 0.2503], ["Zn", "2h", 0.5, 0.5, 0.1247], ["Zn", "2h", 0.5, 0.5, 0.3751]]}}, "notes_on_the_results": {"notes": ["The magnetic order is undecided, since the lowest states are too close to rank with confidence."]}, "run_times": {"relaxation_and_ground_state": ["The learned potential PET-OMat, first guess at the structure, which DFT may not use (8 atoms): 7 s on 4 vCPUs (Intel Xeon).", "r²SCAN single point, 7 runs: from 6 s (8 atoms, 484 k-points, light settings) to 45 s (16 atoms, 242 k-points, spin-polarised, light settings) on 4 vCPUs, summing to 2.4 min.", "r²SCAN single point, 9 runs (spin-polarised): from 10 s (16 atoms, 256 k-points, light settings) to 42 s (16 atoms, 484 k-points) on 16 vCPUs, summing to 3.7 min.", "r²SCAN relaxation, 5 runs (spin-polarised): from 12 s (8 atoms, 392 k-points, 5 steps) to 37 s (16 atoms, 200 k-points, 9 steps) on 16 vCPUs (AMD EPYC), summing to 1.8 min.", "r²SCAN single point with band energies (16 atoms, 450 k-points, bands at 155 k-points, spin-polarised): 38 s on 16 vCPUs (AMD EPYC).", "Together these used 1.8 vCPU-hours."]}}